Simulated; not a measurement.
{"formula": "TiTa2Nb", "space_group": "F-43m", "property": "magnetic moments under pressure", "method": {"name": "r²SCAN, from cells of slightly less and more volume with the shape and atoms relaxed, at 0 K", "program": "dft", "known_error": "In our tests of r²SCAN on three strongly magnetic metals, the net moment's fall with pressure was within 12% of the measured one in two of them, but three times too small in YFe₂, and in 29 crystals whose d ln m/d ln V was 1 or more, another meta-GGA found no magnetic order in half, and typically differed by a factor of two in the rest."}, "notes": ["The values leave out spin–orbit coupling.", "The remaining notes are on the crystal's structure and ground state.", "r²SCAN can give a metal moments that are too large, or that the real one lacks, and can choose the wrong order."], "structure": {"cell": {"a": 6.587}, "sites": [["Ti", "4a", 0, 0, 0], ["Ta", "4b", 0.5, 0.5, 0.5], ["Ta", "4c", 0.25, 0.25, 0.25], ["Nb", "4d", 0.75, 0.75, 0.75]], "relaxed_in": "r²SCAN", "starting_structure": "a calculated one from the Open Quantum Materials Database"}, "values": {"log_moment_slope_with_log_volume": 5.21, "hydrostatic_bulk_modulus_GPa": 161}, "ground_state": {"method": "r²SCAN", "program": "dft", "energy_above_hull_meV_per_atom": 59, "magnetic_order": "ferromagnetic"}, "notes_on_the_results": {"notes": ["With 2% less and more volume (steps of 0.02 in ln V), and the shape and atoms relaxed, in the same magnetic order, the pressure changes by +3.33 and −3.09 GPa, which is a bulk modulus of 161 GPa.", "The integral of the spin density's size, which is 0.42 μB per atom, changes by −10.37% when squeezed and by +10.48% when stretched, so d ln m/d ln V is 5.21. The net moment changes by −0.087 and +0.078 μB per formula unit."]}, "run_times": {"this_property": ["r²SCAN relaxation in a fixed cell, 3 runs (4 atoms, 14×14×14 k-mesh, spin-polarised, 1 step): 8 to 13 s each on 16 vCPUs, summing to 32 s."]}}